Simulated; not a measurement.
{"step": "hfac* + H2O2* → Hhfac* + OOH*", "abbreviations": {"Hhfac": "hexafluoroacetylacetone (enol), C5H2O2F6", "hfac": "hexafluoroacetylacetonate, C5HO2F6"}, "face": "Ir(111)", "about": "Part of a network of reactions for the thermal atomic layer deposition of Ir on itself. The slab was cut from the crystal at rev-vdW-DF2's lattice (a = 3.859 Å), and is 11.1 Å thick, with its lowest 67% of atoms held. In rev-vdW-DF2's tests of this slab with Cl, CO and an adatom, a finer k-mesh than the energies' moved an energy of adsorption by up to 0.02 eV (1.0%), a wider cell (where the site was the same) by 0.05 eV (2.3%), and more held layers by 0.06 eV (2.9%), where the percentages are of those energies' mean size.", "method": "Plane-wave PAW DFT in our DFT code. rev-vdW-DF2 made the structures and vibrations, from starts that learned potentials proposed, and r²SCAN+rVV10, optB88-vdW and RPBE are single points on those structures. optB88-vdW is close kin to rev-vdW-DF2, so their agreement shows little, and RPBE has no dispersion, so it binds large fragments too weakly. A star marks what is adsorbed. Each fragment is alone in its cell on a clean face, where a film that grows is crowded and rough. Energies are electronic, with no zero-point energy unless they say so. The slab is Ir150, with its lowest 100 atoms held, in a cell of 1.61 nm² by 30 Å, with a dipole correction. Its k-mesh is 2×2 shifted for structures and 3×3 shifted for energies, which are extrapolated from a Gaussian smearing of 0.2 eV. Each energy had a search for lower electronic states. rev-vdW-DF2's also tested for a magnet, and the other methods have spin only where it found one. Wavenumbers are with the slab held still, so by the reduced mass the stretch of a bond to one of its atoms is too low, by up to about half where that atom is much the lighter. Reactants and products are each at their lowest found, and apart, from runs that aren't among those timed here. Atoms count as bonded within 1.22 times the sum of their covalent radii plus 0.1 Å, and hollows of different stacking aren't told apart.", "search": "The learned potential PET-MAD began 18 scans and 40 guesses with the bonds half made, and refined the lowest, which it also tried at 24 other places. Another learned potential climbed from 32 copies of the lowest tops. DFT tried 2 of the lowest paths, and a lower one may exist. Moves between sites and conformers are taken to be faster than the step. One calculator jumped between all these structures, which is the likely cause of any warning on its trajectory's energy.", "known_errors": ["Against 15 barriers of small molecules on Ru, Rh, Ir and NiAl, derived from measurements (three are those of functionals that match molecular beams, one of them RPBE), the mean absolute error was 0.41 eV (46% of the mean size) in rev-vdW-DF2, 0.50 (55%) in r²SCAN+rVV10, 0.35 (39%) in optB88-vdW and 0.16 (18%) in RPBE. On average rev-vdW-DF2 put the 7 from the gas 0.56 eV (77%) too low, the 5 splittings on the surface 0.29 eV (31%) too low and the 3 recombinations 0.28 eV (22%) too high. In rev-vdW-DF2, 29 differences between them of over 0.2 eV (0.87 on average) were 58% off, and 86% had the right sign. So rev-vdW-DF2 missed our pass mark (0.2 eV and 25%, with differences under 50% off and 85% right in sign). RPBE met it. Trends between faces are barely tested. No measured case had a halogen, a precursor or a large ligand, or was on Mo or a silicide.", "A random 162 steps were searched again on PET-MAD alone, about three times as hard and from another seed. In rev-vdW-DF2 its top was over 0.1 eV lower (about 14% of a typical barrier) in 24, and that much higher in 11. Only 10 of the lower ones were converged saddles that lead to the products, and those were at most 0.5 eV lower.", "As a test of the program alone, VASP made r²SCAN+rVV10 single points on the same structures for 1099 steps of smaller fragments without spin. Its barriers differed from our DFT code's by a mean 0.004 eV (0.6% of their mean size), and by at most 0.03."], "outcome": "The top is a saddle that was converged on DFT's forces, with a negative curvature along its mode. DFT relaxations from its two sides gave the structures before and after it. Those could stop at 0.05 eV/Å, so either may be a shelf and no true minimum.", "top_above_the_reactants_eV": {"rev-vdW-DF2": -0.09, "r²SCAN+rVV10": -0.01, "optB88-vdW": -0.13, "RPBE": -0.17, "range": "0.16 eV, of values near zero (0.12 eV without RPBE)"}, "reaction_energy_eV": {"rev-vdW-DF2": -0.07, "r²SCAN+rVV10": -0.03, "optB88-vdW": -0.08, "RPBE": -0.07, "range": "0.05 eV, of values near zero (0.05 eV without RPBE)", "signs": "too near zero to tell"}, "rates": {"about": "By transition-state theory, at kT/h over the highest in free energy of the top and the two sides, with no tunnelling, diffusion or count of equivalent paths. Where two fragments meet, a constant is per site, and is to be multiplied by both coverages. The adsorbate's atoms vibrate harmonically on a rigid slab, with imaginary modes and those under 50 cm⁻¹ raised to that, which understates the entropy of what is loosely bound.", "°C": [200, 300, 400], "forward": {"rev-vdW-DF2_zero_point_change_to_the_top_eV": -0.07, "rev-vdW-DF2_prefactor_over_the_top_at_300_°C_per_s": "1.3e+12", "log10_rate_constant_per_s": {"rev-vdW-DF2": [13.0, 13.1, 13.1], "r²SCAN+rVV10": [12.9, 12.8, 12.7], "optB88-vdW": [13.0, 13.1, 13.1], "RPBE": [13.0, 13.1, 13.1], "range": [0.1, 0.3, 0.4], "range_without_RPBE": [0.1, 0.3, 0.4]}}, "backward": {"rev-vdW-DF2_zero_point_change_to_the_top_eV": -0.08, "rev-vdW-DF2_prefactor_over_the_top_at_300_°C_per_s": "2.2e+12", "log10_rate_constant_per_s": {"rev-vdW-DF2": [12.6, 12.8, 13.0], "r²SCAN+rVV10": [13.0, 12.9, 12.8], "optB88-vdW": [12.5, 12.7, 12.9], "RPBE": [12.6, 12.8, 13.0], "range": [0.5, 0.2, 0.2], "range_without_RPBE": [0.5, 0.2, 0.2]}}}, "in_rev-vdW-DF2": {"apart": {"hfac*": "O to 1 Ir; C to 1 Ir (×3); O to 2 Ir", "H2O2*": "O to 1 Ir", "Hhfac*": "O to 1 Ir; C to 1 Ir (×3)", "OOH*": "O to 1 Ir"}, "along_the_path": {"before": {"eV_against_the_top_on_the_structures_mesh": -0.07, "parting_O15–H16_Å": 1.04, "forming_O6–H16_Å": 1.59, "bonded": "O to 1 Ir (×3); C to 1 Ir (×2)"}, "top": {"eV_against_the_top_on_the_structures_mesh": 0.0, "parting_O15–H16_Å": 1.25, "forming_O6–H16_Å": 1.22, "bonded": "O to 1 Ir (×3); C to 1 Ir (×2)"}, "after": {"eV_against_the_top_on_the_structures_mesh": -0.06, "parting_O15–H16_Å": 1.67, "forming_O6–H16_Å": 1.03, "bonded": "O to 1 Ir (×3); C to 1 Ir (×2)"}}, "at_the_top": {"bonds_to_the_slab_Å": {"O1–Ir(s)": [2.1], "C3–Ir(s)": [2.17], "C5–Ir(s)": [2.16], "O6–Ir(s)": [2.08], "O15–Ir(s)": [2.09]}, "own_bonds_Å": {"O1–C2": 1.25, "C2–C3": 1.45, "C3–C5": 1.54, "C5–O6": 1.44, "C5–C7": 1.54, "C7–F8": 1.36, "C7–F9": 1.36, "C7–F10": 1.35, "C2–C11": 1.55, "C11–F12": 1.35, "C11–F13": 1.34, "C11–F14": 1.36, "O6–H16": 1.22, "O15–H16": 1.25, "O15–O17": 1.48}, "bader_charge_e": -0.92, "bader_charges_e": {"O1": -1.03, "C2": 0.86, "C3": -0.11, "C5": 0.38, "O6": -0.97, "C7": 1.75, "F8": -0.61, "F9": -0.63, "F10": -0.64, "C11": 1.79, "F12": -0.61, "F13": -0.62, "F14": -0.61, "O15": -0.55, "O17": -0.56}, "work_function_eV": {"clean": 5.75, "with_it": 5.66}, "d_band_centre_of_the_bonded_atoms_when_clean_eV": -2.13, "largest_move_of_a_slab_atom_Å": 0.17, "wavenumbers_cm-1": "781i 22 34 59 66 71 87 91 126 137 153 176 185 194 227 232 242 264 309 351 388 418 450 468 480 499 511 538 544 593 613 687 701 710 758 809 832 948 967 1010 1066 1076 1096 1107 1150 1183 1221 1257 1287 1371 1523 1595 3021 3587", "structure_Å": "O1 0.00 0.00 2.11; C2 -0.58 0.96 2.66; C3 -0.65 2.33 2.18; H4 -1.37 2.88 2.80; C5 0.67 3.10 2.05; O6 0.29 4.49 2.02; C7 1.63 2.98 3.25; F8 1.02 3.39 4.40; F9 2.01 1.69 3.45; F10 2.74 3.72 3.10; C11 -1.35 0.61 3.96; F12 -0.95 1.40 4.98; F13 -1.17 -0.67 4.32; F14 -2.67 0.83 3.76; O15 -2.07 5.10 2.10; H16 -0.89 4.72 2.23; O17 -2.87 4.32 3.07; H18 -3.53 5.01 3.31; Ir(s) 0.24 0.10 0.03; Ir(s) -1.20 2.43 0.08; Ir(s) 1.55 2.56 0.16; Ir(s) 0.26 4.91 -0.01; Ir(s) -2.53 4.88 0.08"}}, "notes": ["Whatever has over nine atoms other than H is in a wider cell than the rest. Each energy is taken against its own cell's clean slab.", "In rev-vdW-DF2, optB88-vdW, RPBE the top lies below the reactants or the products, so the barrier is only the rise to the higher of those."], "notes_on_the_results": {"doubts": ["The minimum just before the top, with the reactants side by side, lies 0.16 eV below them apart, so the barrier from there is that much higher."]}, "run_times": ["a search for a fragment's poses with the learned potential PET-MAD (164 atoms): 2,078 s on 16 vCPUs (Intel Xeon).", "a search for a step's saddles with the learned potential PET-MAD (168 atoms): 5,219 s on 16 vCPUs (Intel Xeon).", "rev-vdW-DF2 search for a saddle and its ends in our DFT code, with the learned potential PET-MAD choosing the steps, 2 runs (168 atoms): 1,127 to 2,216 s each on 16 vCPUs (AMD EPYC, Intel Xeon).", "rev-vdW-DF2 relaxation of a slab in our DFT code (150 atoms): 177 s on 16 vCPUs (AMD EPYC).", "a run of our DFT code that needed more memory, 2 runs (150 to 168 atoms): 260 to 275 s each on 16 vCPUs (AMD EPYC).", "rev-vdW-DF2 single point on a slab in our DFT code, with a search for lower electronic states, 2 runs (150 to 168 atoms): 777 to 962 s each on 32 vCPUs (AMD EPYC, Intel Xeon).", "r²SCAN+rVV10 single point on a slab in our DFT code, with a search for lower electronic states, 2 runs (150 to 168 atoms): 475 to 790 s each on 16 vCPUs (AMD EPYC).", "optB88-vdW single point on a slab in our DFT code, with a search for lower electronic states, 2 runs (150 to 168 atoms): 189 to 380 s each on 16 vCPUs (AMD EPYC, Intel Xeon).", "RPBE single point on a slab in our DFT code, with a search for lower electronic states, 2 runs (150 to 168 atoms): 123 to 760 s each on 16 vCPUs (AMD EPYC, Intel Xeon).", "rev-vdW-DF2 single point on a slab in our DFT code, with a search for lower electronic states (150 atoms): 111 s on 16 vCPUs (AMD EPYC).", "searches for saddles and their ends with a learned potential, and not DFT (168 atoms): 40 s on one shared H100.", "rev-vdW-DF2 force constants of an adsorbate by finite differences in our DFT code, 3 runs (168 atoms): 1,765 to 4,347 s each on 16 vCPUs (AMD EPYC, Intel Xeon)."]}